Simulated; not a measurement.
{"formula": "Ta6Ru5Pd", "space_group": "Immm", "property": "electric field gradients and quadrupole couplings", "method": {"name": "r²SCAN", "program": "our DFT code", "known_error": "In our tests on 74 crystals, 83 quadrupole couplings of various elements lay typically 10% from the measured ones, and within 25% four times in five, though small ones can be far off."}, "notes": ["The gradients are for atoms at rest. Vzz is the tensor's principal value of largest size. A coupling is the size of eQVzz/h, for the isotope's tabulated quadrupole moment Q (Stone, IAEA, INDC(NDS)-0833, 2021). A site's number counts its element's sites in the structure's order.", "Spin–orbit coupling is left out, which can move the gradients at and beside Ta. In our tests it moved some heavy elements' by next to nothing, and Bi's in Bi₂Se₃ by over half.", "The gradient at Pd is what is left of large parts that cancel. In our repeats of gradients over 0.3 × 10²¹ V/m² that passed our other checks, our DFT code's and VASP's sizes differed by over a quarter at 3 of 36 sites of Pd and 12 of 55 of Pt."], "caution": "Some of these results are doubtful; see the notes after them.", "values": {"sites": {"Ta1": {"Vzz_1e21_V_per_m2": 1.74, "asymmetry": 0.4, "isotope": "181Ta", "quadrupole_coupling_size_MHz": 133, "highest_NQR_line_MHz": 28.1}, "Ta2": {"Vzz_1e21_V_per_m2": 5.37, "asymmetry": 0.05, "isotope": "181Ta", "quadrupole_coupling_size_MHz": 411, "highest_NQR_line_MHz": 88.2}, "Ru1": {"Vzz_1e21_V_per_m2": -3.45, "asymmetry": 0.02, "isotope": "101Ru", "quadrupole_coupling_size_MHz": 38.4, "highest_NQR_line_MHz": 11.5}, "Ru2": {"Vzz_1e21_V_per_m2": 1.49, "asymmetry": 0.09, "isotope": "101Ru", "quadrupole_coupling_size_MHz": 16.6, "highest_NQR_line_MHz": 4.97}, "Ru3": {"Vzz_1e21_V_per_m2": 2.94, "asymmetry": 0.36, "isotope": "101Ru", "quadrupole_coupling_size_MHz": 32.7, "highest_NQR_line_MHz": 9.59}, "Pd": {"Vzz_1e21_V_per_m2": 4.87, "asymmetry": 0.02, "Vzz_axis": "along b", "isotope": "105Pd", "quadrupole_coupling_size_MHz": 77.7, "highest_NQR_line_MHz": 23.3}}}, "structure": {"cell": {"a": 4.236, "b": 7.033, "c": 12.736}, "sites": [["Ta", "4g", 0, 0.2387, 0], ["Ta", "8l", 0, 0.2554, 0.332], ["Ru", "2b", 0, 0.5, 0.5], ["Ru", "4i", 0, 0, 0.1727], ["Ru", "4j", 0.5, 0, 0.3427], ["Pd", "2c", 0.5, 0.5, 0]], "relaxed_in": "r²SCAN", "starting_structure": "a calculated one from the Alexandria database"}, "ground_state": {"method": "r²SCAN", "program": "our DFT code", "energy_above_hull_meV_per_atom": 105, "magnetic_order": "none"}, "notes_on_the_results": {"notes": ["By Löwdin's projections, Pd's d orbitals hold 9.13 electrons, and dxy + dx²−y² − (dxz + dyz)/2 − dz² is −0.03, with z along the axis of Vzz. These counts move charge from anions to cations, so they compare only between sites with like neighbours, and to about 0.03 electron. A positive imbalance makes Vzz more positive, but uneven p orbitals, which aren't counted, often outweigh it.", "At Ta1, Ta2, Ru1, Ru2 and Ru3, a coarser mesh of k-points may change the gradient by up to a quarter, or by 0.04 × 10²¹ V/m² where it is small."]}, "run_times": {"this_property": ["Our DFT code, r²SCAN single point with electric field gradients, 2 runs (12 atoms): 11 s (480 k-points) and 15 s (1,080 k-points) on 16 vCPUs.", "Our DFT code, r²SCAN single point (12 atoms, 480 k-points): 25 s on 16 vCPUs (Intel Xeon).", "Together these used 14 vCPU-minutes."]}}